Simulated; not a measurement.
{"material": "amorphous CaO on Si", "family": "amorphous insulators on silicon, germanium and other cubic channels", "design": {"channel": "Si", "host": "Ca", "guest": null, "share": 0.2, "nitrogen": 0}, "what": "one periodic stack of amorphous CaO and Si(001), with two interfaces", "formula": "Ca62O78Si88", "method": "A stack is periodic, with two abrupt interfaces on Si(001), and has no native oxide, interlayer, hydrogen or fixed charge. The insulator has just enough extra anions to take the electrons of the faces' cut bonds. The insulator was melted and quenched between the faces by the learned potential PET-MAD, with every mass set to 25 u, under restraints that keep the channel whole, its back bonds free of anions, the anions apart and the film unpolarised. Then r²SCAN relaxed it for up to about eight steps at one k-point, with the channel's inner planes held, and lined up the two sides by the potentials at their atoms. The insulator's edges are medians over 6 cells of the glass alone, which PET-MAD quenched and r²SCAN relaxed. They are from PBE0 with 1/ε∞ of exact exchange, in one snapshot of PET-MAD's zero-point and 300 K vibrations. The channel's edges are HSE06's at r²SCAN's lattice, with the valence edge raised as spin–orbit coupling raises r²SCAN's. The code is our DFT code, but for the channel's lattice and spin–orbit shift and the glass's ε∞, which are VASP's.", "check_against_measurements": {"summary": "This method failed its check, against internal photoemission from one group on 12 channels and photoemission from seven groups on silicon. Between channels, a change in the insulator's conduction edge over the channel's valence edge was 0.68 eV off (root mean square), where 0.5 was allowed and predicting no change gives 0.70. A change of insulator was 0.69 eV off for electrons, against 0.64, and 0.87 for holes, against 0.92. Without silica, both were about twice as far off as predicting no change. Against internal photoemission, the conduction edges of insulators other than silica lay 0.5 eV too low on silicon, on average, and 0.5 eV too high on germanium. Barriers for holes were 0.7 eV too high on average, and Al₂O₃'s and HfO₂'s on silicon 0.9 to 2.3 eV too high. Nine of the alloy channels weren't compared, SiGe among them. The channel's gap, which the barrier for electrons subtracts, is unchecked, as are the density, the permittivity and the bonds.", "properties": {}}, "caveats": ["The potential feels no long-range field, and it sets where the ions near the interface end up, and so the interface's dipole. Melting eight pairs again in r²SCAN moved their mean barriers by up to 0.7 eV, and the standard errors leave that out.", "A stack has a gap if r²SCAN gives it over 0.3 eV at its one k-point. The others are averaged in, and the mean is unsound if they are the majority.", "By our own rule, a cell is partly crystallised if its cations' strongest Bragg peak is over half a perfect crystal's. Glassy ones have 0.15 to 0.4 of it, and some lie between.", "The hybrid's gaps of these glasses can miss those of real films by about 2 eV either way. Silica's is 9.9 eV against a measured 8.9 (Afanas'ev and Stesmans, 2000)."], "this_stack": {"electron_barrier_ev": 1.022, "hole_barrier_ev": 2.629, "r2scan_gap_at_one_k_point_ev": 1.055}, "mean_of_all_stacks": {"electron_barrier_ev": 1.074, "hole_barrier_ev": 2.576, "percent_with_a_gap": 90.0}, "partly_crystallised": false, "strongest_bragg_peak_of_the_cations": 0.243, "mean_atom_of_the_channel_faces": {"bonds_to_insulator_anions": 2.062, "bonds_to_insulator_cations": 0.0, "bonds_along_the_face": 0.0, "share_with_under_four_bonds": 0.0}, "largest_force_left_ev_angstrom": 0.045, "quench_ps": 13.8, "structure_from_learned_potential": {"lattice_angstrom": [[10.88, 0.0, 0.0], [0.0, 10.88, 0.0], [0.0, 0.0, 38.345]], "sites_fractional": [["Si", 0.015, 0.9859, 0.3553], ["Si", 0.2193, 0.2188, 0.3571], ["Si", 0.0214, 0.5273, 0.3545], ["Si", 0.2411, 0.7345, 0.3552], ["Si", 0.5149, 0.0383, 0.3502], ["Si", 0.7417, 0.2353, 0.358], ["Si", 0.4894, 0.5084, 0.3626], ["Si", 0.7786, 0.7781, 0.3539], ["Si", 0.1255, 0.3755, 0.3221], ["Si", 0.3712, 0.1405, 0.3174], ["Si", 0.1331, 0.8689, 0.3174], ["Si", 0.376, 0.6189, 0.3203], ["Si", 0.6276, 0.3865, 0.3252], ["Si", 0.883, 0.1231, 0.3227], ["Si", 0.6227, 0.8781, 0.3203], ["Si", 0.8769, 0.6292, 0.3187], ["Si", 0.9994, 0.2516, 0.2854], ["Si", 0.2538, 0.0018, 0.2834], ["Si", 0.0023, 0.7504, 0.2827], ["Si", 0.2497, 0.4977, 0.2846], ["Si", 0.507, 0.2618, 0.2849], ["Si", 0.753, 0.0032, 0.2851], ["Si", 0.4989, 0.7491, 0.285], ["Si", 0.7495, 0.4998, 0.2854], ["Si", 0.125, 0.125, 0.2483], ["Si", 0.375, 0.375, 0.2483], ["Si", 0.125, 0.625, 0.2483], ["Si", 0.375, 0.875, 0.2483], ["Si", 0.625, 0.125, 0.2483], ["Si", 0.875, 0.375, 0.2483], ["Si", 0.625, 0.625, 0.2483], ["Si", 0.875, 0.875, 0.2483], ["Si", 0.0, 0.0, 0.2128], ["Si", 0.25, 0.25, 0.2128], ["Si", 0.0, 0.5, 0.2128], ["Si", 0.25, 0.75, 0.2128], ["Si", 0.5, 0.0, 0.2128], ["Si", 0.75, 0.25, 0.2128], ["Si", 0.5, 0.5, 0.2128], ["Si", 0.75, 0.75, 0.2128], ["Si", 0.125, 0.375, 0.1773], ["Si", 0.375, 0.125, 0.1773], ["Si", 0.125, 0.875, 0.1773], ["Si", 0.375, 0.625, 0.1773], ["Si", 0.625, 0.375, 0.1773], ["Si", 0.875, 0.125, 0.1773], ["Si", 0.625, 0.875, 0.1773], ["Si", 0.875, 0.625, 0.1773], ["Si", 0.0, 0.25, 0.1419], ["Si", 0.25, 0.0, 0.1419], ["Si", 0.0, 0.75, 0.1419], ["Si", 0.25, 0.5, 0.1419], ["Si", 0.5, 0.25, 0.1419], ["Si", 0.75, 0.0, 0.1419], ["Si", 0.5, 0.75, 0.1419], ["Si", 0.75, 0.5, 0.1419], ["Si", 0.125, 0.125, 0.1064], ["Si", 0.375, 0.375, 0.1064], ["Si", 0.125, 0.625, 0.1064], ["Si", 0.375, 0.875, 0.1064], ["Si", 0.625, 0.125, 0.1064], ["Si", 0.875, 0.375, 0.1064], ["Si", 0.625, 0.625, 0.1064], ["Si", 0.875, 0.875, 0.1064], ["Si", 0.0015, 0.9992, 0.0701], ["Si", 0.2519, 0.25, 0.069], ["Si", 0.0052, 0.4945, 0.0708], ["Si", 0.2539, 0.7462, 0.0718], ["Si", 0.5023, 0.0013, 0.0709], ["Si", 0.7539, 0.2465, 0.0715], ["Si", 0.5005, 0.5008, 0.0698], ["Si", 0.7507, 0.7499, 0.0698], ["Si", 0.1257, 0.3713, 0.0319], ["Si", 0.3871, 0.1308, 0.0343], ["Si", 0.1333, 0.8724, 0.037], ["Si", 0.3755, 0.6273, 0.0334], ["Si", 0.6302, 0.3717, 0.0365], ["Si", 0.8787, 0.1261, 0.0341], ["Si", 0.6261, 0.8789, 0.0341], ["Si", 0.8832, 0.6234, 0.0363], ["Si", 0.9777, 0.2669, 0.9951], ["Si", 0.2724, 0.9873, 0.0032], ["Si", 0.0307, 0.7283, 0.0015], ["Si", 0.2322, 0.5169, 0.9971], ["Si", 0.5341, 0.2345, 0.9968], ["Si", 0.737, 0.021, 0.9982], ["Si", 0.4774, 0.7808, 0.9982], ["Si", 0.7746, 0.478, 0.0027], ["O", 0.4146, 0.1066, 0.6142], ["Ca", 0.3592, 0.2021, 0.7152], ["Ca", 0.5949, 0.631, 0.614], ["Ca", 0.0331, 0.1931, 0.8228], ["O", 0.9486, 0.0578, 0.4731], ["O", 0.726, 0.3321, 0.9014], ["O", 0.169, 0.0412, 0.8256], ["O", 0.9269, 0.3668, 0.6972], ["Ca", 0.7112, 0.2891, 0.695], ["Ca", 0.9587, 0.8573, 0.4945], ["O", 0.7766, 0.2486, 0.4001], ["O", 0.4579, 0.0087, 0.3885], ["O", 0.7062, 0.2908, 0.7529], ["O", 0.9341, 0.6948, 0.4583], ["Ca", 0.7603, 0.7483, 0.9615], ["Ca", 0.147, 0.3484, 0.6284], ["O", 0.7514, 0.7967, 0.5125], ["O", 0.1601, 0.7894, 0.4995], ["O", 0.2903, 0.4663, 0.9613], ["Ca", 0.4882, 0.5478, 0.439], ["O", 0.1992, 0.9121, 0.5742], ["O", 0.6386, 0.1296, 0.9864], ["Ca", 0.3274, 0.1883, 0.8389], ["O", 0.9327, 0.0216, 0.8909], ["Ca", 0.0962, 0.5778, 0.4808], ["Ca", 0.2556, 0.0079, 0.4043], ["Ca", 0.7682, 0.9058, 0.8891], ["O", 0.8235, 0.7088, 0.9093], ["O", 0.5361, 0.7228, 0.9634], ["Ca", 0.8053, 0.1597, 0.9238], ["O", 0.5294, 0.3203, 0.5631], ["O", 0.0401, 0.4777, 0.9033], ["Ca", 0.1078, 0.5029, 0.7037], ["O", 0.4876, 0.9245, 0.5343], ["Ca", 0.5367, 0.9735, 0.4789], ["O", 0.3672, 0.6824, 0.565], ["Ca", 0.7238, 0.269, 0.8465], ["O", 0.3532, 0.1811, 0.7738], ["O", 0.3471, 0.8523, 0.6489], ["O", 0.181, 0.142, 0.5266], ["O", 0.2836, 0.6351, 0.7008], ["Ca", 0.8176, 0.155, 0.5096], ["O", 0.6811, 0.5176, 0.4678], ["O", 0.6262, 0.1344, 0.362], ["Ca", 0.8355, 0.4892, 0.9173], ["O", 0.0606, 0.2075, 0.7612], ["Ca", 0.1209, 0.179, 0.4717], ["Ca", 0.9775, 0.7411, 0.4037], ["O", 0.2225, 0.8187, 0.7619], ["Ca", 0.0715, 0.0655, 0.5713], ["O", 0.8741, 0.3769, 0.9871], ["Ca", 0.0855, 0.9117, 0.8612], ["O", 0.1109, 0.5401, 0.7666], ["O", 0.4234, 0.5132, 0.6317], ["O", 0.9348, 0.3513, 0.5998], ["O", 0.0369, 0.9581, 0.3988], ["Ca", 0.0458, 0.6897, 0.9095], ["Ca", 0.1772, 0.3238, 0.922], ["Ca", 0.8127, 0.5854, 0.5194], ["O", 0.323, 0.9894, 0.4598], ["O", 0.6274, 0.1775, 0.4804], ["O", 0.5233, 0.2767, 0.839], ["O", 0.6102, 0.8453, 0.6071], ["Ca", 0.3062, 0.6227, 0.7586], ["Ca", 0.5463, 0.8223, 0.4009], ["O", 0.2384, 0.2301, 0.3993], ["Ca", 0.3976, 0.4822, 0.5742], ["Ca", 0.8722, 0.1616, 0.616], ["Ca", 0.8569, 0.0406, 0.4211], ["Ca", 0.8976, 0.4754, 0.6457], ["Ca", 0.2724, 0.9564, 0.5165], ["O", 0.7627, 0.7404, 0.3948], ["O", 0.973, 0.7838, 0.9666], ["O", 0.6412, 0.5712, 0.5561], ["Ca", 0.7313, 0.3948, 0.5786], ["O", 0.32, 0.1789, 0.9], ["O", 0.976, 0.4932, 0.3934], ["O", 0.8886, 0.8801, 0.3576], ["O", 0.1294, 0.6235, 0.9881], ["O", 0.698, 0.4637, 0.6334], ["Ca", 0.2456, 0.0322, 0.6421], ["O", 0.4148, 0.4244, 0.3904], ["O", 0.2072, 0.0475, 0.9702], ["O", 0.0539, 0.3742, 0.4614], ["O", 0.0937, 0.5477, 0.6461], ["O", 0.6721, 0.9607, 0.4329], ["O", 0.2898, 0.7953, 0.3915], ["Ca", 0.0345, 0.3818, 0.5487], ["Ca", 0.0448, 0.4832, 0.8439], ["Ca", 0.2987, 0.771, 0.4535], ["O", 0.6548, 0.0724, 0.8928], ["O", 0.2192, 0.334, 0.6901], ["O", 0.5485, 0.6185, 0.3855], ["Ca", 0.7004, 0.9182, 0.5594], ["Ca", 0.5017, 0.5103, 0.9607], ["O", 0.0173, 0.5797, 0.5351], ["Ca", 0.8952, 0.3484, 0.7621], ["O", 0.8175, 0.3569, 0.5246], ["Ca", 0.217, 0.3504, 0.775], ["O", 0.5073, 0.752, 0.4604], ["O", 0.377, 0.8885, 0.9864], ["Ca", 0.5273, 0.2329, 0.9003], ["O", 0.698, 0.1557, 0.6444], ["O", 0.2319, 0.3602, 0.5757], ["Ca", 0.3572, 0.1996, 0.5626], ["O", 0.1631, 0.8725, 0.9119], ["Ca", 0.2079, 0.0341, 0.7692], ["O", 0.2822, 0.5649, 0.4522], ["O", 0.8611, 0.0567, 0.5617], ["Ca", 0.4041, 0.4605, 0.6918], ["Ca", 0.3198, 0.9902, 0.9237], ["Ca", 0.067, 0.1967, 0.7004], ["O", 0.1327, 0.097, 0.355], ["Ca", 0.5864, 0.1519, 0.4225], ["O", 0.1297, 0.6336, 0.3676], ["Ca", 0.8629, 0.4156, 0.4372], ["O", 0.7941, 0.9696, 0.962], ["O", 0.7147, 0.5384, 0.9681], ["O", 0.8958, 0.3486, 0.8223], ["Ca", 0.2736, 0.6534, 0.6417], ["Ca", 0.026, 0.9804, 0.9452], ["O", 0.3928, 0.4427, 0.7522], ["O", 0.0069, 0.2119, 0.9568], ["Ca", 0.7245, 0.7312, 0.4545], ["O", 0.501, 0.3025, 0.9611], ["Ca", 0.2036, 0.4318, 0.4143], ["Ca", 0.4027, 0.8742, 0.589], ["Ca", 0.5234, 0.3091, 0.7795], ["Ca", 0.6179, 0.3621, 0.5071], ["Ca", 0.5305, 0.7156, 0.5246], ["Ca", 0.5353, 0.2936, 0.6293], ["O", 0.5087, 0.285, 0.6861], ["O", 0.229, 0.0455, 0.7029], ["O", 0.0534, 0.707, 0.8452], ["O", 0.1784, 0.3321, 0.8325], ["Ca", 0.2805, 0.8441, 0.7056], ["Ca", 0.0667, 0.7252, 0.7885], ["Ca", 0.1642, 0.7154, 0.5547], ["Ca", 0.5637, 0.0008, 0.643], ["O", 0.0733, 0.1387, 0.6311]]}, "structure_after_r2scan": {"lattice_angstrom": [[10.88, 0.0, 0.0], [0.0, 10.88, 0.0], [0.0, 0.0, 38.345]], "sites_fractional": [["Si", 0.0095, 0.9858, 0.3552], ["Si", 0.2159, 0.2165, 0.3565], ["Si", 0.0158, 0.5272, 0.3532], ["Si", 0.2353, 0.7323, 0.3543], ["Si", 0.5078, 0.0358, 0.349], ["Si", 0.7343, 0.2312, 0.3574], ["Si", 0.4816, 0.5057, 0.3614], ["Si", 0.7708, 0.7812, 0.3532], ["Si", 0.122, 0.3749, 0.3218], ["Si", 0.3672, 0.1412, 0.3164], ["Si", 0.1282, 0.8688, 0.3176], ["Si", 0.372, 0.6188, 0.3198], ["Si", 0.6239, 0.3852, 0.3255], ["Si", 0.8786, 0.1235, 0.3226], ["Si", 0.617, 0.8778, 0.3193], ["Si", 0.8719, 0.6319, 0.3183], ["Si", 0.9972, 0.2497, 0.2851], ["Si", 0.251, 0.9999, 0.2832], ["Si", 0.0008, 0.7492, 0.2824], ["Si", 0.2475, 0.4964, 0.2841], ["Si", 0.5061, 0.2608, 0.2846], ["Si", 0.7514, 0.0023, 0.2848], ["Si", 0.4964, 0.7469, 0.2843], ["Si", 0.7473, 0.4987, 0.2853], ["Si", 0.125, 0.125, 0.2483], ["Si", 0.375, 0.375, 0.2483], ["Si", 0.125, 0.625, 0.2483], ["Si", 0.375, 0.875, 0.2483], ["Si", 0.625, 0.125, 0.2483], ["Si", 0.875, 0.375, 0.2483], ["Si", 0.625, 0.625, 0.2483], ["Si", 0.875, 0.875, 0.2483], ["Si", 0.0, 0.0, 0.2128], ["Si", 0.25, 0.25, 0.2128], ["Si", 0.0, 0.5, 0.2128], ["Si", 0.25, 0.75, 0.2128], ["Si", 0.5, 0.0, 0.2128], ["Si", 0.75, 0.25, 0.2128], ["Si", 0.5, 0.5, 0.2128], ["Si", 0.75, 0.75, 0.2128], ["Si", 0.125, 0.375, 0.1773], ["Si", 0.375, 0.125, 0.1773], ["Si", 0.125, 0.875, 0.1773], ["Si", 0.375, 0.625, 0.1773], ["Si", 0.625, 0.375, 0.1773], ["Si", 0.875, 0.125, 0.1773], ["Si", 0.625, 0.875, 0.1773], ["Si", 0.875, 0.625, 0.1773], ["Si", 0.0, 0.25, 0.1419], ["Si", 0.25, 0.0, 0.1419], ["Si", 0.0, 0.75, 0.1419], ["Si", 0.25, 0.5, 0.1419], ["Si", 0.5, 0.25, 0.1419], ["Si", 0.75, 0.0, 0.1419], ["Si", 0.5, 0.75, 0.1419], ["Si", 0.75, 0.5, 0.1419], ["Si", 0.125, 0.125, 0.1064], ["Si", 0.375, 0.375, 0.1064], ["Si", 0.125, 0.625, 0.1064], ["Si", 0.375, 0.875, 0.1064], ["Si", 0.625, 0.125, 0.1064], ["Si", 0.875, 0.375, 0.1064], ["Si", 0.625, 0.625, 0.1064], ["Si", 0.875, 0.875, 0.1064], ["Si", 0.0006, 0.999, 0.0704], ["Si", 0.2507, 0.2507, 0.0688], ["Si", 0.004, 0.4944, 0.0707], ["Si", 0.2527, 0.7463, 0.072], ["Si", 0.5007, 0.0021, 0.0707], ["Si", 0.7527, 0.2467, 0.0711], ["Si", 0.4985, 0.5017, 0.0698], ["Si", 0.7494, 0.7503, 0.0697], ["Si", 0.1225, 0.3712, 0.0312], ["Si", 0.382, 0.1281, 0.0337], ["Si", 0.1297, 0.8705, 0.0375], ["Si", 0.3711, 0.6263, 0.0331], ["Si", 0.6259, 0.3718, 0.0364], ["Si", 0.8759, 0.1225, 0.0338], ["Si", 0.6224, 0.8778, 0.0336], ["Si", 0.8792, 0.6209, 0.0363], ["Si", 0.9726, 0.2646, 0.9955], ["Si", 0.2668, 0.9826, 0.003], ["Si", 0.0255, 0.7283, 0.0023], ["Si", 0.2257, 0.5191, 0.9963], ["Si", 0.5284, 0.2335, 0.9973], ["Si", 0.7317, 0.021, 0.9975], ["Si", 0.4725, 0.7787, 0.998], ["Si", 0.7706, 0.4758, 0.0021], ["O", 0.3832, 0.0897, 0.6151], ["Ca", 0.3217, 0.1802, 0.7155], ["Ca", 0.5587, 0.6151, 0.6133], ["Ca", 0.0082, 0.1758, 0.8448], ["O", 0.923, 0.0464, 0.4723], ["O", 0.6962, 0.3412, 0.9011], ["O", 0.1416, 0.0324, 0.8281], ["O", 0.8911, 0.3411, 0.696], ["Ca", 0.6823, 0.263, 0.6995], ["Ca", 0.934, 0.8457, 0.4935], ["O", 0.768, 0.2435, 0.3996], ["O", 0.447, 0.0049, 0.3867], ["O", 0.68, 0.2692, 0.7571], ["O", 0.9144, 0.6833, 0.4566], ["Ca", 0.7524, 0.7472, 0.9633], ["Ca", 0.1113, 0.3293, 0.629], ["O", 0.7289, 0.7828, 0.5112], ["O", 0.1371, 0.779, 0.4984], ["O", 0.2825, 0.4687, 0.96], ["Ca", 0.4688, 0.5384, 0.4376], ["O", 0.1728, 0.9022, 0.573], ["O", 0.6367, 0.1329, 0.9855], ["Ca", 0.3037, 0.1733, 0.8402], ["O", 0.9242, 0.0361, 0.8887], ["Ca", 0.0744, 0.5666, 0.4801], ["Ca", 0.2464, 0.0039, 0.404], ["Ca", 0.758, 0.92, 0.8949], ["O", 0.8168, 0.7172, 0.9102], ["O", 0.5319, 0.7195, 0.9633], ["Ca", 0.7812, 0.1799, 0.9276], ["O", 0.4968, 0.3082, 0.5628], ["O", 0.0179, 0.4718, 0.9046], ["Ca", 0.0681, 0.4762, 0.7049], ["O", 0.4637, 0.9055, 0.5342], ["Ca", 0.5171, 0.9589, 0.4787], ["O", 0.3383, 0.6646, 0.5638], ["Ca", 0.6952, 0.2509, 0.848], ["O", 0.3203, 0.1628, 0.7742], ["O", 0.3034, 0.8263, 0.6482], ["O", 0.1555, 0.1291, 0.5253], ["O", 0.2417, 0.6143, 0.7027], ["Ca", 0.7893, 0.1402, 0.5089], ["O", 0.6572, 0.5075, 0.4681], ["O", 0.6201, 0.1292, 0.3617], ["Ca", 0.8111, 0.499, 0.9132], ["O", 0.0348, 0.1871, 0.7573], ["Ca", 0.093, 0.1699, 0.4709], ["Ca", 0.9641, 0.7333, 0.4027], ["O", 0.1642, 0.8013, 0.7612], ["Ca", 0.0425, 0.055, 0.5701], ["O", 0.8659, 0.3704, 0.9869], ["Ca", 0.0639, 0.8885, 0.8599], ["O", 0.0654, 0.5138, 0.7675], ["O", 0.3871, 0.4913, 0.6326], ["O", 0.8996, 0.3337, 0.6], ["O", 0.0317, 0.9579, 0.3986], ["Ca", 0.0352, 0.6816, 0.9157], ["Ca", 0.1625, 0.3232, 0.9243], ["Ca", 0.7861, 0.572, 0.5186], ["O", 0.3104, 0.9757, 0.4594], ["O", 0.601, 0.1667, 0.48], ["O", 0.4955, 0.2637, 0.839], ["O", 0.5789, 0.8293, 0.6077], ["Ca", 0.2574, 0.6045, 0.7607], ["Ca", 0.5271, 0.8157, 0.3996], ["O", 0.2333, 0.2257, 0.3989], ["Ca", 0.3606, 0.4644, 0.5746], ["Ca", 0.8389, 0.1439, 0.6161], ["Ca", 0.84, 0.0275, 0.4187], ["Ca", 0.8588, 0.4535, 0.6462], ["Ca", 0.2494, 0.946, 0.5155], ["O", 0.7515, 0.7389, 0.3936], ["O", 0.9633, 0.7885, 0.9684], ["O", 0.6162, 0.5599, 0.5556], ["Ca", 0.6971, 0.3804, 0.5779], ["O", 0.299, 0.1702, 0.9009], ["O", 0.9684, 0.4926, 0.3921], ["O", 0.8773, 0.8861, 0.3591], ["O", 0.1224, 0.6255, 0.9859], ["O", 0.6606, 0.4495, 0.6322], ["Ca", 0.2114, 0.01, 0.6407], ["O", 0.3989, 0.4235, 0.388], ["O", 0.1965, 0.0395, 0.97], ["O", 0.033, 0.3658, 0.4594], ["O", 0.0537, 0.526, 0.6475], ["O", 0.6537, 0.9515, 0.4324], ["O", 0.2858, 0.7903, 0.391], ["Ca", 0.0022, 0.3712, 0.5497], ["Ca", 0.0231, 0.4719, 0.8453], ["Ca", 0.2797, 0.7612, 0.4524], ["O", 0.6447, 0.0858, 0.8923], ["O", 0.1873, 0.3152, 0.6892], ["O", 0.5407, 0.6123, 0.3859], ["Ca", 0.6739, 0.8971, 0.5594], ["Ca", 0.4962, 0.5077, 0.962], ["O", 0.9923, 0.5679, 0.5344], ["Ca", 0.8729, 0.3159, 0.7675], ["O", 0.7908, 0.343, 0.5248], ["Ca", 0.1797, 0.3254, 0.7783], ["O", 0.4874, 0.741, 0.4593], ["O", 0.3714, 0.8853, 0.9853], ["Ca", 0.5013, 0.2352, 0.9009], ["O", 0.667, 0.1405, 0.6465], ["O", 0.1975, 0.3408, 0.5764], ["Ca", 0.3288, 0.1833, 0.5636], ["O", 0.1432, 0.8639, 0.9112], ["Ca", 0.1632, 0.0214, 0.7711], ["O", 0.2628, 0.5546, 0.4522], ["O", 0.8308, 0.0404, 0.5613], ["Ca", 0.3664, 0.4429, 0.6949], ["Ca", 0.3013, 0.9814, 0.9234], ["Ca", 0.034, 0.1752, 0.6989], ["O", 0.1299, 0.0941, 0.3539], ["Ca", 0.5714, 0.1423, 0.4221], ["O", 0.1235, 0.6324, 0.3667], ["Ca", 0.8483, 0.4102, 0.4342], ["O", 0.7837, 0.9724, 0.9598], ["O", 0.7118, 0.5366, 0.9672], ["O", 0.8765, 0.3237, 0.8269], ["Ca", 0.2344, 0.6285, 0.6435], ["Ca", 0.0131, 0.9847, 0.9447], ["O", 0.3524, 0.4293, 0.7549], ["O", 0.0002, 0.2107, 0.9567], ["Ca", 0.7037, 0.7186, 0.4528], ["O", 0.49, 0.2994, 0.9615], ["Ca", 0.1863, 0.424, 0.4131], ["Ca", 0.3728, 0.8538, 0.589], ["Ca", 0.4905, 0.2936, 0.7799], ["Ca", 0.5924, 0.3503, 0.5062], ["Ca", 0.5036, 0.6984, 0.5229], ["Ca", 0.5046, 0.2869, 0.6328], ["O", 0.4792, 0.2714, 0.69], ["O", 0.194, 0.025, 0.7013], ["O", 0.027, 0.6904, 0.8422], ["O", 0.156, 0.3187, 0.8371], ["Ca", 0.2306, 0.8242, 0.7055], ["Ca", 0.0129, 0.701, 0.7866], ["Ca", 0.1372, 0.7061, 0.5534], ["Ca", 0.5342, 0.9884, 0.6425], ["O", 0.04, 0.1194, 0.63]]}, "definitions": "The barrier for holes is the channel's valence edge less the insulator's, and that for electrons is the insulator's conduction edge less the channel's. By our own rule, the glass's valence edge passes over one filled level for every 20 anions, which in oxides usually puts it 0.2 to 0.7 eV under the highest, and with nitrogen can put it further. Its conduction edge passes over up to as many empty levels that are spread over fewer than ten atoms.", "run_times": ["r²SCAN and HSE06 on the channel's crystal in our DFT code (8 atoms): 26 s on 16 vCPUs (Intel Xeon).", "melt, quench and vibrations of the glass with PET-MAD, 6 runs (112 atoms): 1,870 to 2,284 s each on 4 vCPUs (AMD EPYC).", "r²SCAN relaxation of the glass in our DFT code, 6 runs (112 atoms): 133 to 741 s each on 16 vCPUs (AMD EPYC).", "levels of the glass in our DFT code, once with HSE06 and twice with dielectric-dependent PBE0, 6 runs (112 atoms): 326 to 710 s each on 16 vCPUs (AMD EPYC, Intel Xeon).", "melt and quench of the insulator on the channel with PET-MAD, 10 runs (228 atoms): 492 to 1,192 s each on 16 vCPUs (AMD EPYC, Intel Xeon).", "r²SCAN relaxation of the stack in our DFT code, 10 runs (228 atoms): 151 to 983 s each on 16 vCPUs (AMD EPYC, Intel Xeon)."]}